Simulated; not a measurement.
{"formula": "Sc2Ni5B4", "space_group": "C2", "property": "plasma frequency and Fermi velocity", "method": {"name": "r²SCAN", "program": "The DFT code and BoltzTraP2 26.3.1", "known_error": "In our tests on 28 metals, its plasma frequencies missed the measured ones by 13% in the median and were mostly too high, most of all in the magnets Fe and FeSn, at 1.7 and 2.6 times the measured."}, "notes": ["BoltzTraP2 interpolated the bands from 1571 irreducible k-points. The sums over the Fermi surface are at 300 K, without spin–orbit coupling. The plasma frequency is Drude's, unscreened. All electrons are taken to have one mean free path λ, which isn't calculated. Correlations that make electrons heavier are left out."], "values": {"plasma_frequency_eV": 3.13, "rms_fermi_velocity_1e5_m_per_s": 2.51, "resistivity_times_mean_free_path_1e-16_ohm_m2": 13.7, "lowest_plasma_frequency_eV": 1.96, "highest_plasma_frequency_eV": 3.98, "resistivity_times_mean_free_path_along_best_axis_1e-16_ohm_m2": 8.8, "resistivity_times_mean_free_path_along_worst_axis_1e-16_ohm_m2": 29.6}, "structure": {"cell": {"a": 4.803, "b": 10.965, "c": 4.949, "beta": 118.46}, "sites": [["Sc", "2a", 0, 0, 0], ["Sc", "2a", 0, 0.298, 0], ["Ni", "2a", 0, 0.6849, 0], ["Ni", "2b", 0, 0.1619, 0.5], ["Ni", "2b", 0, 0.3967, 0.5], ["Ni", "2b", 0, 0.6179, 0.5], ["Ni", "2b", 0, 0.9376, 0.5], ["B", "4c", 0.0949, 0.515, 0.2017], ["B", "4c", 0.1229, 0.78, 0.3889]], "relaxed_in": "r²SCAN", "starting_structure": "a calculated one from the Alexandria database"}, "ground_state": {"method": "r²SCAN", "program": "dft", "energy_above_hull_meV_per_atom": 58, "magnetic_order": "none"}, "notes_on_the_results": {"notes": ["The plasma frequency is 3.98 eV at 10° from the normal to the ab plane, 3.11 at 10° from a and 1.96 along b, with a root mean square of 3.13. On their own k-mesh, these sums have 0.62 states per eV and atom at the Fermi level.", "The resistivity times λ is 8.80 × 10⁻¹⁶ Ω m² at 10° from the normal to the ab plane, 13.9 at 10° from a and 29.6 along b, with a harmonic mean of 13.7."]}, "run_times": {"this_property": ["r²SCAN single point with band energies, 6 runs (11 atoms, 432 k-points): from 19 s (bands at 228 k-points) to 35 s (bands at 786 k-points) on 16 vCPUs (AMD EPYC), summing to 2.7 min.", "BoltzTraP2, band interpolation and Boltzmann transport, 3 runs (11 atoms, 6 bands): from 4 s (228 irreducible k-points) to 14 s (1,571 irreducible k-points) on 4 vCPUs (AMD EPYC), summing to 22 s.", "Together these used 45 vCPU-minutes."]}}